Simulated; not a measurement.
{"formula": "MgHgSe2", "space_group": "P3m1", "property": "point defect", "of": {"defect": "Hg on Mg's site"}, "method": {"name": "HSE06 supercell at one k-point, with the atoms held where r²SCAN+rVV10 left them after a search in PBEsol, and corrected for its size", "program": "VASP 6.6.1, with our DFT code for the band gap and the permittivities, and pydefect 0.10.1 for the correction"}, "notes": ["Charges from +2 to −2 were calculated, in a supercell of 48 atoms whose images lie 11.0 Å apart. There, at one mean-value k-point, away from Γ, VASP relaxed 17 defect structures with PBEsol, and then, with r²SCAN+rVV10, the best at each charge that the defect held. A relaxation stops, often at its first step in the second functional, once it is predicted to gain under 4 meV more in the first or 8 meV in the second, and that gain is counted. One that runs out of steps may have up to 50 meV left. The size correction (after Kumagai and Oba) uses a static permittivity of 10.8 to 13.1 by axis.", "An electron that might trap itself beside it wasn't sought. Only the nearest neighbours are listed, so longer bonds may be left out.", "The remaining notes are on the crystal's structure and ground state.", "Without spin–orbit coupling, a narrow gap in r²SCAN+rVV10 of a compound of Sb, Te, Hg or Tl can be too wide as well as too narrow."], "caution": "Some of these results are doubtful; see the notes after them.", "values": {"host_band_gap_eV": 1.15, "stable_charges": [0], "transition_levels": []}, "structure": {"cell": {"a": 4.279, "c": 6.94}, "sites": [["Mg", "1a", 0, 0, 0], ["Hg", "1b", "1/3", "2/3", 0.4892], ["Se", "1a", 0, 0, 0.6283], ["Se", "1b", "1/3", "2/3", 0.106]], "relaxed_in": "r²SCAN+rVV10", "starting_structure": "a calculated one from the Open Quantum Materials Database"}, "ground_state": {"method": "r²SCAN+rVV10", "program": "our DFT code", "energy_above_hull_meV_per_atom": 38, "magnetic_order": "none"}, "notes_on_the_results": {"notes": ["VASP then ran HSE06 on one of the defect's structures and on the perfect cell, with the atoms held. Those are the states that were stable in r²SCAN or might become so, and the hybrid hasn't tested any other charge. The valence-band top is the perfect cell's highest level, moved by r²SCAN's step from its k-point to the true top, and the gap of 1.1 eV is HSE06's by our DFT code. These values leave out spin–orbit coupling, which narrows the ground state's gap by 0.09 eV.", "The defect is neutral at every Fermi level, with no level found in the gap. No positive state was found to be stable in the gap. No negative state was found to be stable in the gap.", "Counting from the valence-band top, the study from r²SCAN+rVV10's energies, in the same gap, has no level in the gap.", "At a charge of 0, it has 4 Se at 2.68 Å, where Mg had 4 Se at 2.58 Å.", "Another form of this crystal is 3 meV per atom lower, so this one may be unstable to a distortion that this supercell can't hold."], "on_the_method": {"known_error": "This sort of defect wasn't checked systematically, but donors' levels deeper than 0.1 eV were 0.3 eV from measured ones on average, and anion vacancies' 0.5 eV."}}, "run_times": {"this_property": ["Our DFT code, r²SCAN single point, 2 runs (4 atoms): 5 s (108 k-points) and 10 s (450 k-points) on 4 vCPUs (AMD EPYC).", "Our DFT code, r²SCAN single point with band energies, 2 runs (4 atoms, 243 k-points): 5 s (bands at 4 k-points) and 13 s (bands at 173 k-points) on 4 vCPUs (AMD EPYC).", "Our DFT code, HSE06 single point (4 atoms, 196 k-points): 22 s on 16 vCPUs (AMD EPYC).", "Our DFT code, r²SCAN single point with band energies (4 atoms, 240 k-points, bands at 4 k-points): 7 s on 4 vCPUs (AMD EPYC).", "Our DFT code, r²SCAN DFPT Γ-point phonons, permittivity and Born charges with their ground state (4 atoms, 450 k-points, further k-points of its own for the field's response): 26 s on 16 vCPUs (AMD EPYC).", "pydefect, finite-size charge corrections, 14 runs: 2 s each on 4 vCPUs (AMD EPYC), summing to 28 s.", "Its runs, timed or not, include those on the perfect crystal, and the semilocal search for the defect's structures."]}}